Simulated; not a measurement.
{"formula": "AgAu2", "space_group": "I4_1/amd", "property": "electric field gradients and quadrupole couplings", "method": {"name": "r²SCAN", "program": "dft", "known_error": "These runs use's own PAW data, which differ from the ground state's."}, "notes": ["The gradients are for atoms at rest. Vzz is the tensor's principal value of largest size. A coupling is the size of eQVzz/h, for the isotope's tabulated quadrupole moment Q (Stone, IAEA, INDC(NDS)-0833, 2021). A site's number counts its element's sites in the structure's order.", "Spin–orbit coupling is left out, which can move the gradients at and beside Au. In our tests it moved some heavy elements' by next to nothing, and Bi's in Bi₂Se₃ by over half."], "caution": "Some of these results are doubtful; see the notes after them.", "structure": {"origin_choice": 2, "cell": {"a": 4.125, "c": 24.537}, "sites": [["Ag", "8e", 0, 0.25, 0.2914], ["Au", "8e", 0, 0.25, 0.1245], ["Au", "8e", 0, 0.25, 0.7915]], "relaxed_in": "r²SCAN", "starting_structure": "a calculated one from the Alexandria database"}, "values": {"sites": {"Ag": {"Vzz_1e21_V_per_m2": -1.34, "asymmetry": 0.19}, "Au1": {"Vzz_1e21_V_per_m2": -4.29, "asymmetry": 0.03, "Vzz_axis": "at right angles to c", "isotope": "197Au", "quadrupole_coupling_size_MHz": 56.7, "highest_NQR_line_MHz": 28.4}, "Au2": {"Vzz_1e21_V_per_m2": 4.08, "asymmetry": 0.69, "Vzz_axis": "at right angles to c", "isotope": "197Au", "quadrupole_coupling_size_MHz": 54.0, "highest_NQR_line_MHz": 29.1}}}, "ground_state": {"method": "r²SCAN", "program": "dft", "energy_above_hull_meV_per_atom": 1, "magnetic_order": "none"}, "notes_on_the_results": {"notes": ["At Au1, a coarser mesh of k-points changes the gradient by 7%.", "By Löwdin's projections in the DFT code, Au1's d orbitals hold 9.79 electrons, and dxy + dx²−y² − (dxz + dyz)/2 − dz² is +0.01, with z along the axis of Vzz; Au2's d orbitals hold 9.79 electrons, and dxy + dx²−y² − (dxz + dyz)/2 − dz² is −0.01, with z along the axis of Vzz. These counts move charge from anions to cations, so they compare only between sites with like neighbours, and to about 0.03 electron. A positive imbalance makes Vzz more positive, but uneven p orbitals, which aren't counted, often outweigh it.", "The gradient at Au1 and Au2 is less sure than the known error says. Those of linear gold(I) were 11 to 38% too small, and those of square-planar gold(III) up to 1.9 mm/s off, most of all where the measured one is near zero.", "At Ag, a coarser mesh of k-points may change the gradient by up to a quarter, or by 0.04 × 10²¹ V/m² where it is small."]}, "run_times": {"this_property": ["r²SCAN single point with electric field gradients (12 atoms, 1,024 k-points): 42 s on 4 vCPUs (Intel Xeon).", "r²SCAN single point with electric field gradients on a coarser k-mesh as a check (12 atoms, 576 k-points): 39 s on 4 vCPUs (Intel Xeon).", "r²SCAN single point (12 atoms, 576 k-points): 51 s on 4 vCPUs (Intel Xeon).", "Together these used 8.8 vCPU-minutes."]}}